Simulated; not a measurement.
{"subject": "Diffusion of one H adatom on bare Ge(100), with buckled dimers (p(2×2))", "series": ["Adatoms on bare Ge(100), with buckled dimers (p(2×2)), in which the adatom changes", "H adatoms on bare faces of compounds and semiconductors, in which the substrate changes"], "substrate": "The cell has Ge₅₆H₁₆ and one adatom, in 11.31 × 11.31 Å at 90°, and is 25.2 Å high. The slab was cut from the bulk crystal, with 7 atomic layers and an H-capped back. The lowest 2 layers and their H are held. Its lattice constants are r²SCAN+rVV10's. The p(2×2) buckling stands in for the real face's closely related c(4×2). The clean slab was relaxed in each semilocal method, also from one random shake, after which it distorted by up to 0.13 Å in PBEsol (which lowers the cell by 0.02 eV). Each method keeps its own lowest structure, and the others' began from r²SCAN+rVV10's.", "method": {"r²SCAN+rVV10": "Plane-wave PAW in the DFT code, with a cutoff of 510 eV (the middle of a smooth one), 2 × 2 k-points shifted off Γ, Gaussian smearing of 0.01 eV extrapolated to zero, and a dipole correction. Spin is collinear, with a free moment. Each site and saddle is converged to 0.03 eV/Å on DFT's own forces, and each saddle's DFT curvature along its path is negative or nearly zero, unless a doubt says otherwise. Forces had an SCF tolerance of 1e-6 eV an atom, which is looser than the default. Each energy had the default, and the program's search for lower electronic states.", "rev-vdW-DF2": "Converged in the same way in the same cell, with a cutoff of 510 eV. Its points began at r²SCAN+rVV10's, and it had no search of its own for other sites or paths.", "PBEsol": "Converged in the same way in the same cell, with a cutoff of 510 eV. Its points began at r²SCAN+rVV10's, and it had no search of its own for other sites or paths.", "HSE06+D3(BJ)": "Single points on r²SCAN+rVV10's structures, at 510 eV, with the search for lower electronic states. D3 has its published weights, under which its coefficients can jump along a path, so the barriers are HSE06's without it. Only each route's highest saddle was repeated.", "search": "The learned potential PET-MAD-S v1.6.0, corrected to this case's 591 r²SCAN+rVV10 points, proposed the structures. From 19 unlike places it found 37 sites and traced 210 paths between sites. Exchange with the surface's atoms isn't covered. Every energy here is DFT's, but which sites a saddle joins, and the stability of each point in other directions, rest on that corrected potential. Its last rounds also let routes stop at minima beneath the surface that lie above the lowest site, and those then count among its sites.", "left_out": "The energies have no zero-point or thermal part, and no spin–orbit coupling. The cell is neutral, and the surface has no defects but those named."}, "known_errors": ["Against 87 measured barriers on flat faces, mostly of metals, r²SCAN+rVV10's median error is 26% (0.08 eV), more often too high than too low, which misses our mark of 20%. Between cases that share an adatom or a substrate and differ by over 0.1 eV, it has the right order in 169 of 186 pairs, with a mean error of 47% of the mean difference. The measurements have errors too, and those of different laboratories sometimes differ severalfold. Only 9 of them aren't on metals (Ge(001), Si(001), TiO2(110), graphene), and there the median error is 31% (0.09 eV), or 26% in PBEsol.", "Against 26 measured adsorption energies of metal atoms, nearly all on metals, r²SCAN+rVV10's median error is 26% (0.53 eV; always guessing the measured median gives 15%), and it binds too strongly in 21. That misses our mark of 10%.", "A harder search from other starts, begun on another potential, was made for 19 random cases of this sort (4 slower ones, on the less symmetric faces above all, had not ended, and may do worse). It changed 1 of 18 barriers by over 0.03 eV (+0.12 eV), and 3 more had a value in only one of the searches. Rearranged structures are only met by chance, and it met one over 0.1 eV below the usual search's lowest in 4 of those cases. In one its lowest site was 0.1 eV (3%) lower.", "Thicker or wider slabs of this sort weren't tried with an adatom."], "meanings": "An adsorption energy is from the clean slab and the free atom, and is negative where the atom binds. A barrier for hopping is the highest saddle on the lowest route that was found from the adatom's lowest site to a copy of it, less that site's energy. A structure counts as rearranged, and not as a site, if an atom of the slab has left its place, or if the adatom lies over 2 Å below where it would touch the slab from above (by covalent radii).", "doubts": ["Some of these results are doubtful; see the notes after them."], "energies_eV": {"barrier for hopping, in any other direction": {"r²SCAN+rVV10": 1.827, "rev-vdW-DF2": 1.424, "PBEsol": 1.347, "HSE06": 1.998}, "adsorption energy": {"r²SCAN+rVV10": -2.766, "rev-vdW-DF2": -2.788, "PBEsol": -2.617, "HSE06+D3(BJ)": -2.635}}, "not_found": ["r²SCAN+rVV10 has no barrier for hopping in the easiest direction, as its search was stopped before it had converged both the site and the saddle."], "agreement_between_methods": ["The adsorption energy spans 0.171 eV among these 4 methods, or 6% of their mean size.", "They agree on the sign of each energy that more than one of them gives."], "rates_per_second": {"about": "At 25, 100, 250 and 400 °C, for crossing one copy of that saddle from the site that its barrier counts from, by transition-state theory with no tunnelling or recrossing. The prefactors haven't been checked against measurements, and an error of 0.1 eV in a barrier changes a rate 49-fold at 25 °C and 5.6-fold at 400 °C.", "hopping, in any other direction": {"prefactor": "6.2e12, 7.8e12, 1.1e13, 1.4e13 (assumed to be kT/h, so these rates may be tenfold off or more)", "r²SCAN+rVV10": "8.1e-19, 1.6e-12, 2.7e-5, 2.9e-1", "rev-vdW-DF2": "5.3e-12, 4.6e-7, 2.1e-1, 3.1e2", "PBEsol": "1.1e-10, 5.0e-6, 1.2e0, 1.2e3", "HSE06": "1.0e-21, 8.0e-15, 6.2e-7, 1.5e-2", "fastest_over_slowest": "1.0e11, 6.2e8, 1.9e6, 7.5e4"}}, "routes_in_r²SCAN+rVV10": {"barrier for hopping, in any other direction": "The route runs across the dimer rows. On the corrected potential the route has 11 moves, of 0.2, 0.1, 1.9, 0.1, 0.1, 2.3, 2.1, 0.6, 2.2, 1.9 and 0.1 Å, and advances by (5.7, -5.7) Å. A move of under 0.3 Å is the surface's own rearrangement, such as a dimer's flip. At its highest saddle it is mostly the surface's atoms that move."}, "sites_and_saddles_in_r²SCAN+rVV10": {"lowest site": {"nearest_neighbours_A": "1 Ge at 1.54", "height_over_the_clean_slab's_outermost_atom_A": 1.02, "most_displaced_atom_of_the_slab": "Ge, by 0.93 Å, with its neighbours 2 Ge at 2.52, 1 Ge at 2.53 Å", "adatom's_Bader_charge_e": -0.31, "adatom's_Hirshfeld_moment_muB": 0.0, "cell's_moment_muB": 1.0, "highest_filled_and_lowest_empty_level_at_the_sampled_k_points_from_the_vacuum_eV": {"r²SCAN+rVV10": [-5.0, -4.45], "HSE06+D3(BJ)": [-5.11, -4.22]}, "atoms_around_the_adatom_A": "H 0.00 0.00 0.00; Ge 0.33 -0.33 -1.47; Ge 2.11 -2.11 -1.41; Ge 1.43 1.54 -2.62; Ge -1.54 -1.43 -2.62; Ge -2.53 -3.11 -1.01; Ge 3.11 2.53 -1.01"}, "saddle of the hop in another direction": {"energy_over_the_lowest_site_eV": 1.827, "nearest_neighbours_A": "2 Ge at 1.81", "height_over_the_clean_slab's_outermost_atom_A": -0.11, "most_displaced_atom_of_the_slab": "Ge, by 0.80 Å", "adatom's_Bader_charge_e": -0.36, "adatom's_Hirshfeld_moment_muB": 0.0, "adatom's_rough_share_of_the_motion_along_the_path": 0.05, "atoms_around_the_adatom_A": "H 0.00 0.00 0.00; Ge -0.92 1.26 -0.92; Ge 0.92 -1.26 -0.92; Ge 0.00 0.00 -2.87; Ge -0.30 3.44 0.22; Ge 0.31 -3.44 0.22; Ge -3.31 0.87 -0.94; Ge 3.32 -0.87 -0.94"}, "other site 1": {"energy_over_the_lowest_site_eV": 0.015, "nearest_neighbours_A": "1 Ge at 1.54", "height_over_the_clean_slab's_outermost_atom_A": 1.01, "most_displaced_atom_of_the_slab": "Ge, by 0.50 Å", "adatom's_Bader_charge_e": -0.31, "adatom's_Hirshfeld_moment_muB": 0.0, "cell's_moment_muB": 1.0, "highest_filled_and_lowest_empty_level_at_the_sampled_k_points_from_the_vacuum_eV": {"r²SCAN+rVV10": [-4.87, -4.48]}, "atoms_around_the_adatom_A": "H 0.00 0.00 0.00; Ge -0.41 0.41 -1.42; Ge 1.52 1.27 -2.67; Ge -1.27 -1.52 -2.67; Ge -2.18 2.18 -1.47; Ge 2.32 3.41 -1.83; Ge -3.41 -2.32 -1.83"}, "other site 2": {"energy_over_the_lowest_site_eV": 0.018, "nearest_neighbours_A": "1 Ge at 1.54", "height_over_the_clean_slab's_outermost_atom_A": 1.01, "most_displaced_atom_of_the_slab": "Ge, by 0.91 Å, with its neighbours 1 Ge at 2.43, 1 Ge at 2.44, 1 Ge at 2.52 Å", "adatom's_Bader_charge_e": -0.31, "adatom's_Hirshfeld_moment_muB": 0.0, "cell's_moment_muB": 1.0, "highest_filled_and_lowest_empty_level_at_the_sampled_k_points_from_the_vacuum_eV": {"r²SCAN+rVV10": [-4.87, -4.48]}, "atoms_around_the_adatom_A": "H 0.00 0.00 0.00; Ge 0.41 -0.41 -1.42; Ge 1.28 1.52 -2.67; Ge -1.52 -1.28 -2.67; Ge 2.18 -2.18 -1.47; Ge 3.42 2.31 -1.83; Ge -2.31 -3.42 -1.83"}, "other site 3": {"energy_over_the_lowest_site_eV": 0.104, "nearest_neighbours_A": "1 Ge at 1.54", "height_over_the_clean_slab's_outermost_atom_A": 1.02, "most_displaced_atom_of_the_slab": "Ge, by 0.93 Å, with its neighbours 1 Ge at 2.51, 1 Ge at 2.52, 1 Ge at 2.53 Å", "adatom's_Bader_charge_e": -0.31, "adatom's_Hirshfeld_moment_muB": 0.0, "cell's_moment_muB": 1.0, "highest_filled_and_lowest_empty_level_at_the_sampled_k_points_from_the_vacuum_eV": {"r²SCAN+rVV10": [-5.0, -4.39]}, "atoms_around_the_adatom_A": "H 0.00 0.00 0.00; Ge -0.33 0.42 -1.44; Ge -1.28 -1.46 -2.69; Ge -2.18 2.12 -1.43; Ge 1.58 1.43 -2.62; Ge 2.64 3.09 -1.05"}}, "clean_surface": {"band_edges_on_a_Γ_centred_2x2_mesh_from_the_vacuum_eV": {"r²SCAN+rVV10": [-4.95, -4.65], "HSE06+D3(BJ)": [-5.05, -4.41]}, "the_same_at_the_k_points_of_the_adatom's_runs,_which_can_miss_the_edges": {"r²SCAN+rVV10": [-5.0, -4.58], "HSE06+D3(BJ)": [-5.1, -4.34]}}, "free_atom": {"moment_muB": {"r²SCAN+rVV10": 1.0, "rev-vdW-DF2": 1.0, "PBEsol": 1.0, "HSE06+D3(BJ)": 1.0}}, "notes_on_the_results": {"doubts": ["The search in r²SCAN+rVV10 stopped at its limit of paths or time, with rival routes untraced, so a barrier may be too high.", "At the lowest site an atom far from the adatom has moved by 0.9 Å, so its energy probably depends on the cell's size.", "At the other site 2 an atom far from the adatom has moved by 0.9 Å, so its energy probably depends on the cell's size.", "At the other site 3 an atom far from the adatom has moved by 0.9 Å, so its energy probably depends on the cell's size.", "In r²SCAN+rVV10 the saddle of the hop in another direction has partly filled or nearly touching levels, so the energy and moment there may depend on the cell and the k-mesh, and no polaron was sought.", "In HSE06+D3(BJ) the saddle of the hop in another direction has partly filled or nearly touching levels, so the energy and moment there may depend on the cell and the k-mesh, and no polaron was sought."]}, "run_times": ["r²SCAN+rVV10 relaxation of a clean slab (72 atoms): 146 s on 16 vCPUs (AMD EPYC).", "search for sites and paths on the learned potential PET-MAD-S v1.6.0 (73 atoms): 561 s on 8 vCPUs (AMD EPYC).", "r²SCAN+rVV10 single points that steer the search in the DFT code, 46 runs (73 atoms): 95 to 781 s each on 16 vCPUs (AMD EPYC, AMD EPYC 9755, Intel Xeon, Intel Xeon 6975P-C, Intel Xeon Platinum 8488C).", "search for sites and paths on the learned potential PET-MAD-S v1.6.0, corrected to the DFT points so far, 27 runs (73 atoms): 1,328 to 6,439 s each on 16 vCPUs (AMD EPYC, Intel Xeon).", "r²SCAN+rVV10 points that settle a minimum, and its search for lower states, in the DFT code, 2 runs (73 atoms): 416 to 489 s each on 16 vCPUs (AMD EPYC, Intel Xeon).", "r²SCAN+rVV10 points that settle a saddle, and its search for lower states, in the DFT code, 11 runs (73 atoms): 172 to 8,825 s each on 16 vCPUs (AMD EPYC, Intel Xeon).", "r²SCAN+rVV10 single points that steer the search in the DFT code, 86 runs (73 atoms): 10 to 34 s each on one H100.", "r²SCAN+rVV10 points that settle a saddle, and its search for lower states, in the DFT code, 30 runs (73 atoms): 30 to 216 s each on one H100.", "r²SCAN+rVV10 points that settle a minimum, and its search for lower states, in the DFT code, 6 runs (73 atoms): 45 to 108 s each on one H100.", "r²SCAN+rVV10 single point of a clean slab, with the search for lower states, in the DFT code (72 atoms): 133 s on 16 vCPUs (AMD EPYC).", "r²SCAN+rVV10 states of a free atom in the DFT code (1 atoms): 43 s on 8 vCPUs (AMD EPYC).", "r²SCAN+rVV10 single point of a clean slab, for its band edges, in the DFT code (72 atoms): 8 s on one H100.", "rev-vdW-DF2 relaxation of a clean slab, 2 runs (72 atoms): 37 to 147 s each on 16 vCPUs (AMD EPYC).", "rev-vdW-DF2 single point of a clean slab, with the search for lower states, in the DFT code (72 atoms): 95 s on 16 vCPUs (AMD EPYC).", "rev-vdW-DF2 states of a free atom in the DFT code (1 atoms): 23 s on 8 vCPUs (AMD EPYC).", "rev-vdW-DF2 points that settle a minimum, and its search for lower states, in the DFT code (73 atoms): 37 s on one H100.", "rev-vdW-DF2 points that settle a saddle, and its search for lower states, in the DFT code (73 atoms): 31 s on one H100.", "PBEsol relaxation of a clean slab, 2 runs (72 atoms): 24 to 127 s each on 16 vCPUs (AMD EPYC).", "PBEsol single point of a clean slab, with the search for lower states, in the DFT code (72 atoms): 81 s on 16 vCPUs (AMD EPYC).", "PBEsol states of a free atom in the DFT code (1 atoms): 8 s on 8 vCPUs (AMD EPYC).", "PBEsol points that settle a minimum, and its search for lower states, in the DFT code (73 atoms): 36 s on one H100.", "PBEsol points that settle a saddle, and its search for lower states, in the DFT code (73 atoms): 30 s on one H100.", "HSE06+D3(BJ) single point of a clean slab, with the search for lower states, in the DFT code (72 atoms): 41 s on one H200.", "HSE06+D3(BJ) states of a free atom in the DFT code (1 atoms): 17 s on 8 vCPUs (AMD EPYC).", "HSE06+D3(BJ) single point of a clean slab, for its band edges, in the DFT code (72 atoms): 12 s on one H200.", "HSE06+D3(BJ) single points, with the search for lower states, in the DFT code (73 atoms): 61 s on one H100."]}